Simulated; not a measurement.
{"formula": "BaGeOF4", "space_group": "Pbcm", "property": "point defect", "of": {"defect": "F vacancy", "site": ["F", "8e", 0.321, 0.5837, 0.517]}, "method": {"name": "DD-RSH-CAM supercell at one k-point, with the atoms held where r²SCAN left them after a search in PBEsol, and corrected for its size", "program": "VASP 6.6.1, with our DFT code for the band gap and the permittivities, and pydefect 0.10.1 for the correction", "known_error": "Seven anion vacancies' levels were 0.2 eV from measured ones on average."}, "notes": ["In our tests on nine oxides of Zn, Cd or main-group metals, DD-RSH-CAM's gap was always wider than the measured one, by 0.7 eV on average. So this gap may be too wide, and levels may lie nearer one edge or both than is given.", "The remaining notes are on the crystal's structure and ground state.", "The gap of a halide in r²SCAN is typically 25 to 35% too narrow, by our tests."], "caution": "Some of these results are doubtful; see the notes after them.", "structure": {"cell": {"a": 5.304, "b": 13.34, "c": 5.34}, "sites": [["Ba", "4d", 0.2362, 0.1008, 0.25], ["Ge", "4d", 0.1994, 0.8234, 0.25], ["O", "4c", 0.941, 0.25, 0], ["F", "4d", 0.0809, 0.4093, 0.25], ["F", "4d", 0.4902, 0.2689, 0.25], ["F", "8e", 0.321, 0.5837, 0.517]], "relaxed_in": "r²SCAN", "starting_structure": "a guess, made by putting other elements into another crystal's structure, and relaxing or resizing it with learned potentials"}, "values": {"host_band_gap_eV": 9.3, "stable_charges": [1, -1], "further_charges_may_be_stable": true, "transition_levels": [{"charges": "+1/-1", "above_valence_band_eV": 6.52, "below_conduction_band_eV": 2.78}]}, "ground_state": {"method": "r²SCAN", "program": "our DFT code", "energy_above_hull_meV_per_atom": 0, "magnetic_order": "none"}, "notes_on_the_results": {"notes": ["Charges from +1 to −1 were calculated, in a supercell of 112 atoms whose images lie 10.7 Å apart. There, at one mean-value k-point, away from Γ, VASP relaxed seven defect structures with PBEsol, and then, with r²SCAN, the best at each charge that the defect held. A relaxation stops, often at its first step in the second functional, once it is predicted to gain under 4 meV more in the first or 8 meV in the second, and that gain is counted. One that runs out of steps may have up to 50 meV left. The size correction (after Kumagai and Oba) uses a static permittivity of 8.7 to 11.4 by axis. Of three sites it is on the one that is lowest at a charge of +1, by 0.16 and 0.22 eV in PBEsol. Its other charges were started only there, and on another site its levels may differ.", "VASP then ran DD-RSH-CAM on three of the defect's structures and on the perfect cell, with the atoms held. Those are the states that were stable in r²SCAN or might become so, and the hybrid hasn't tested any other charge. The valence-band top is the perfect cell's highest level, moved by r²SCAN's step from its k-point to the true top, and the gap of 9.3 eV is DD-RSH-CAM's by our DFT code. DD-RSH-CAM's share of exact exchange falls from 100% at short range to 39% at long range, which is the inverse of the crystal's electronic permittivity, and is half way between at 0.3 Å.", "As the Fermi level rises through the gap, the defect's charge seems to go from +1 to −1. (+1/−1) lies 6.52 eV above the valence-band top and 2.78 eV below the conduction-band bottom. It takes more than one electron at once (negative U), and there the charge 0 lies 0.31 eV higher.", "Counting from the valence-band top, the study from r²SCAN's energies, in HSE06's gap of 6.3 eV, has (+1/−1) at 4.12 eV. That puts (+1/−1) 2.16 eV below HSE06's conduction-band bottom.", "At a charge of +1, its nearest Ge (at first 1.87 Å away) moves about 0.15 Å outwards. At a charge of −1, its nearest Ge (at first 1.87 Å away) moves about 0.2 Å inwards.", "At a charge of −1, DD-RSH-CAM leaves a force of 1.2 eV/Å, net of any in the perfect cell, on an atom, so that state might gain up to some tenths of an eV by relaxing.", "The study in r²SCAN has these doubts, which the hybrid hasn't tested. A separate search, for the crystal's doping limits, found this defect lower, with a formation energy at the valence-band top of 5.37 eV at a charge of −1, though perhaps on another site. So a stable charge or a level may be missing or wrong here."]}, "run_times": {"this_property": ["Our DFT code, r²SCAN DFPT permittivity and Born charges with their ground state (28 atoms, 36 k-points, further k-points of its own for the field's response): 30 s on 16 vCPUs (AMD EPYC).", "Our DFT code, RPA@r²SCAN dielectric matrix at one q-point with its ground state (28 atoms, 2 k-points, 1,576 empty bands, 150 eV screening cutoff): 86 s on 16 vCPUs (Intel Xeon).", "Our DFT code, DD-RSH-CAM single point (28 atoms, 18 k-points): 1.8 min on 16 vCPUs (AMD EPYC).", "Our DFT code, DD-RSH-CAM's screened stand-in single point with band energies (28 atoms, 18 k-points, bands at 2 k-points): 1.9 min on 16 vCPUs (AMD EPYC).", "Our DFT code, r²SCAN single point (28 atoms, 36 k-points): 16 s on 4 vCPUs (AMD EPYC).", "Our DFT code, HSE06 single point with band energies (28 atoms, 18 k-points, bands at 2 k-points): 96 s on 16 vCPUs (Intel Xeon).", "Our DFT code, r²SCAN single point with band energies (28 atoms, 64 k-points, bands at 4 k-points): 31 s on 4 vCPUs (AMD EPYC).", "Our DFT code, r²SCAN DFPT Γ-point phonons, permittivity and Born charges with their ground state (28 atoms, 36 k-points, further k-points of its own for the field's response): 82 s on 16 vCPUs (Intel Xeon).", "pydefect, finite-size charge corrections, 8 runs: 2 to 3 s each on 4 vCPUs (AMD EPYC), summing to 21 s.", "Its runs, timed or not, include those on the perfect crystal, and the semilocal search for the defect's structures."]}}